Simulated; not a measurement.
{"formula": "RbBi5Te8", "space_group": "C2/m", "property": "point defect", "of": {"defect": "Bi vacancy", "site": ["Bi", "4i", 0.2032, 0, 0.8471]}, "method": {"name": "HSE06 supercell at one k-point, with the atoms held where r²SCAN+rVV10 left them after a search in PBEsol, and corrected for its size", "program": "VASP 6.6.1, with our DFT code for the band gap and the permittivities, and pydefect 0.10.1 for the correction"}, "notes": ["Charges from +3 to −3 were calculated, in a supercell of 56 atoms whose images lie 13.2 Å apart. There, at one mean-value k-point, away from Γ, VASP relaxed 59 defect structures with PBEsol, and then, with r²SCAN+rVV10, the best at each charge that the defect held. A relaxation stops, often at its first step in the second functional, once it is predicted to gain under 4 meV more in the first or 8 meV in the second, and that gain is counted. One that runs out of steps may have up to 50 meV left. The size correction (after Kumagai and Oba) uses a static permittivity taken as 48 to 68 by axis. In our DFT code's perturbation theory with r²SCAN a polar vibration is too near zero in frequency to fix the permittivity, and that vibration is taken as real and very soft. Of three sites it is on the one that is lowest at a charge of −3, by 0.07 and 0.38 eV in PBEsol. Its other charges were started only there, and on another site its levels may differ.", "The remaining notes are on the crystal's structure and ground state.", "The ground state's two gaps alone don't show whether spin–orbit coupling has inverted the bands.", "Without spin–orbit coupling, the gap in r²SCAN+rVV10 of a compound of Pb, Bi or Po can be far wider than the real one, as it is in PbTe and Bi₂Te₃.", "With spin–orbit coupling a gap in r²SCAN+rVV10 is usually too narrow, unless the bands are inverted, so it needn't be nearer the real one than the gap without."], "caution": "Some of these results are doubtful; see the notes after them.", "values": {"host_band_gap_eV": 1.18, "stable_charges": [3, 1, -1, -3], "transition_levels": [{"charges": "+3/+1", "above_valence_band_eV": 0.21, "below_conduction_band_eV": 0.97}, {"charges": "+1/-1", "above_valence_band_eV": 0.52, "below_conduction_band_eV": 0.65}, {"charges": "-1/-3", "above_valence_band_eV": 0.6, "below_conduction_band_eV": 0.57}]}, "structure": {"cell": {"a": 22.764, "b": 4.426, "c": 10.767, "beta": 103.05}, "sites": [["Rb", "2a", 0, 0, 0], ["Bi", "2d", 0, 0.5, 0.5], ["Bi", "4i", 0.1543, 0, 0.4658], ["Bi", "4i", 0.2032, 0, 0.8471], ["Te", "4i", 0.0724, 0, 0.6706], ["Te", "4i", 0.2666, 0, 0.3453], ["Te", "4i", 0.3369, 0, 0.9917], ["Te", "4i", 0.4176, 0, 0.6983]], "relaxed_in": "r²SCAN+rVV10", "starting_structure": "a guess, made by putting other elements into a known structure and scaling its cell"}, "ground_state": {"method": "r²SCAN+rVV10", "program": "our DFT code", "energy_above_hull_meV_per_atom": 34, "magnetic_order": "none"}, "notes_on_the_results": {"notes": ["VASP then ran HSE06 on eight of the defect's structures and on the perfect cell, with the atoms held. Those are the states that were stable in r²SCAN or might become so, and the hybrid hasn't tested any other charge. The valence-band top is the perfect cell's highest level, moved by r²SCAN's step from its k-point to the true top, and the gap of 1.2 eV is HSE06's by our DFT code. These values leave out spin–orbit coupling, which narrows the ground state's gap by 0.54 eV.", "As the Fermi level rises through the gap, the defect's charge goes from +3 to +1, then −1, then −3. (+3/+1) lies 0.21 eV above the valence-band top and 0.97 eV below the conduction-band bottom. It takes more than one electron at once (negative U), and there the charge +2 lies 0.15 eV higher. (+1/−1) lies 0.52 eV above the valence-band top and 0.65 eV below the conduction-band bottom. It takes more than one electron at once (negative U), and there the charge 0 lies 0.42 eV higher. (−1/−3) lies 0.60 eV above the valence-band top and 0.57 eV below the conduction-band bottom. It takes more than one electron at once (negative U), and there the charge −2 lies 0.44 eV higher.", "Counting from the valence-band top, the study from r²SCAN+rVV10's energies, in the same gap, has (+3/+1) at 0.15 eV; (+1/−1) at 0.45 eV; (−1/−3) at 0.49 eV.", "At a charge of −3, its 6 nearest Te (at first 3.07 to 3.21 Å away) move by up to 0.2 Å outwards and 0.2 Å inwards. At a charge of −1, one Te atom nearby moves 1.2 Å towards the site, and then has 1 Te at 2.77 Å and 2 Bi at 3.10 to 3.20 Å, while one other Te atom moves 0.8 Å towards the site. At a charge of +1, one Te atom nearby moves 2.6 Å, into the empty site, and then has 4 Te at 2.86 to 3.37 Å. At a charge of +3, one Te atom nearby moves 3.4 Å, into the empty site, and then has 5 Te at 2.83 to 3.22 Å.", "At a charge of +1 at least one starting structure didn't settle, or rearranged the whole cell, and is left out. At a charge of −1 or above, the vacancy's holes can bond the anions around it in many ways. So further starting structures brought those anions together, or moved one towards the empty site. The most promising new structures, if any, were also relaxed in r²SCAN+rVV10, and count where it finds them clearly lower. A still lower one isn't ruled out. That near the valence-band top, and at so high a charge, (+3/+1) may not lie in the gap at all, given the error of the correction for the cell's size.", "At a charge of +1 and +3 it has in effect become Te on Bi's site beside a vacancy of Te. No barrier to that change was calculated, so a plain vacancy may persist, with other levels. Only the nearest neighbours are listed, so longer bonds may be left out."], "on_the_method": {"known_error": "This sort of defect wasn't checked systematically, but donors' levels deeper than 0.1 eV were 0.3 eV from measured ones on average, and anion vacancies' 0.5 eV."}}, "run_times": {"this_property": ["Our DFT code, r²SCAN single point (14 atoms, 25 k-points): 14 s on 4 vCPUs (Intel Xeon).", "Our DFT code, r²SCAN single point (14 atoms, 96 k-points): 15 s on 16 vCPUs (Intel Xeon).", "Our DFT code, r²SCAN single point with band energies, 3 runs (14 atoms, 25 k-points): from 12 s (bands at 30 k-points) to 25 s (bands at 61 k-points) on 16 vCPUs, summing to 51 s.", "Our DFT code, r²SCAN single point with band energies (14 atoms, 60 k-points, bands at 4 k-points): 25 s on 4 vCPUs (Intel Xeon).", "Our DFT code, HSE06 single point with band energies (14 atoms, 36 k-points, bands at 7 k-points): 4.2 min on 32 vCPUs (Intel Xeon).", "Our DFT code, r²SCAN DFPT Γ-point phonons, permittivity and Born charges with their ground state (14 atoms, 60 k-points, 160-point k-mesh for the density and further k-points of its own for the field's response): 11 min on 16 vCPUs (Intel Xeon).", "Our DFT code, r²SCAN DFPT Γ-point phonons with their ground state (14 atoms, 192 k-points): 5.5 min on 16 vCPUs (Intel Xeon).", "pydefect, finite-size charge corrections, 76 runs: 1 to 4 s each on 4 vCPUs (AMD EPYC), summing to 2.8 min.", "Its runs, timed or not, include those on the perfect crystal, and the semilocal search for the defect's structures."]}}